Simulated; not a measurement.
{"material": "amorphous Hf₀.₈Ti₀.₂O₂ on monolayer MoS₂", "family": "amorphous insulators on monolayer channels", "design": {"channel": "MoS2", "host": "Hf", "guest": "Ti", "share": 0.2, "nitrogen": 0}, "what": "band alignment of amorphous Hf₀.₈Ti₀.₂O₂ and monolayer MoS₂, as the mean of 16 stacks", "method": "A stack is periodic, with one perfect trigonal prismatic sheet of 12 formula units between the two faces of a film of the insulator. The film was melted and quenched alone by the learned potential PET-MAD, with every mass set to 25 u, and four hydrogens on each face, which extra anions balance (two H₂O in an oxide). Restraints kept it within 21 Å, the anions apart, and each hydrogen on an anion near its face. That potential, with D3's dispersion, laid the sheet on the film and set the stack's height. Then r²SCAN+rVV10 relaxed its atoms for up to about eight steps at Γ, and r²SCAN at one other k-point lined up the sheet and the film's middle by the potentials at their atoms. The insulator's edges are medians over 6 cells of the glass alone, which PET-MAD quenched and r²SCAN relaxed. They are from PBE0 with 1/ε∞ of exact exchange, in one snapshot of PET-MAD's zero-point and 300 K vibrations. The sheet is cut from the 2H crystal, as r²SCAN+rVV10 relaxes that. Its edges are the free sheet's in HSE06, each moved as spin–orbit coupling moves r²SCAN's. The code is our DFT code, but for the crystal, the spin–orbit shifts and the glass's ε∞, which are VASP's. The optical permittivity is from r²SCAN in VASP.", "check_against_measurements": {"summary": "This method failed its check, against 20 barriers for holes by photoemission on MoS₂ and WS₂ of one or more layers. A change of insulator was 1.31 eV off (root mean square), where 0.5 was allowed and predicting no change gives 1.28. The values were 1.0 eV off, and the worst, one each of TiO₂ and ZnO, 2.5 eV. Three changes of channel on silica were 0.95 eV off, against 0.57. Six conduction edges by internal photoemission were from 0.4 eV too low to 1.4 eV too high. These figures are from before hydrogen was tethered to the anions in the melt. The channel's gap, which the barrier for electrons subtracts, is unchecked, as are the density, the permittivity and the bonds.", "properties": {}}, "caveats": ["The barriers rest on the dipoles of the film's faces, which the potential and the assumed amount of hydrogen set, and the standard errors leave that out. The potential feels no long-range field, and nothing keeps a film unpolarised. So a stack's barriers are for the film's middle, between faces whose own can differ by 2 eV. An insulator that is grown on a sheet may meet it quite differently, and its screening of the sheet's gap isn't included.", "A stack has a gap if r²SCAN gives it over 0.3 eV at its one k-point. The others are averaged in, and the mean is unsound if they are the majority.", "By our own rule, a cell is partly crystallised if its cations' strongest Bragg peak is over half a perfect crystal's. Glassy ones have 0.15 to 0.4 of it, and some lie between.", "The hybrid's gaps of these glasses can miss those of real films by about 2 eV either way. Silica's is 9.9 eV against a measured 8.9 (Afanas'ev and Stesmans, 2000).", "The quick quench leaves defects in some films, such as molecules of water, or silicon with under four anions."], "against_photoemission": "This very pair wasn't compared. In the check's HfO₂ on multilayer MoS₂, the barrier for holes is 0.19 eV above the median of 2 series of measurements (whose values span 0.2 eV). This design may miss by another amount.", "percent_of_stacks_with_a_gap": 100.0, "channel_gap_ev": 2.088, "values": {"electron_barrier_ev": 1.716, "hole_barrier_ev": 1.788, "insulator_gap_ev": 5.593, "density_g_cm3": 7.805, "optical_permittivity": 4.188}, "standard_errors_of_sampling": {"electron_barrier_ev": 0.117, "hole_barrier_ev": 0.088, "insulator_gap_ev": 0.161, "density_g_cm3": 0.136, "optical_permittivity": 0.069}, "standard_deviation_between_stacks_ev": 0.22, "with_the_glass_edges_from": {"r2scan": {"electron_barrier_ev": 0.854, "hole_barrier_ev": 0.921}, "hse06": {"electron_barrier_ev": 1.434, "hole_barrier_ev": 1.609}, "dielectric_dependent_pbe0_at_rest": {"electron_barrier_ev": 1.788, "hole_barrier_ev": 1.929}}, "partly_crystallised_but_counted_with_the_rest": {"stacks": "0 of 16", "cells_of_the_glass": "0 of 6"}, "estimate_for_four_sheets": {"how": "No such stack was calculated. Four free sheets' edges are placed by the potentials at their outermost sheet's atoms, in the monolayer's line-up. They are from a 6×6 k-mesh, which can widen the gap by about 0.1 eV.", "electron_barrier_ev": 1.724, "hole_barrier_ev": 2.328, "channel_gap_ev": 1.541}, "definitions": "The barrier for holes is the channel's valence edge less the insulator's, and that for electrons is the insulator's conduction edge less the channel's. By our own rule, the glass's valence edge passes over one filled level for every 20 anions, which in oxides usually puts it 0.2 to 0.7 eV under the highest, and with nitrogen can put it further. Its conduction edge passes over up to as many empty levels that are spread over fewer than ten atoms.", "run_times": ["r²SCAN and HSE06 on the channel in our DFT code, 2 runs (3 to 12 atoms): 8 to 30 s each on 16 vCPUs (AMD EPYC, Intel Xeon).", "melt, quench and vibrations of the glass with PET-MAD, 6 runs (105 atoms): 1,038 to 2,885 s each on 4 vCPUs (AMD EPYC, Intel Xeon).", "r²SCAN relaxation of the glass in our DFT code, 6 runs (105 atoms): 262 to 854 s each on 16 vCPUs (AMD EPYC, Intel Xeon).", "levels of the glass in our DFT code, once with HSE06 and twice with dielectric-dependent PBE0, 6 runs (105 atoms): 416 to 771 s each on 16 vCPUs (AMD EPYC, Intel Xeon).", "melt and quench of the film with PET-MAD, 16 runs (117 atoms): 1,261 to 2,644 s each on 4 vCPUs (AMD EPYC).", "relaxation of the sheet on the film with PET-MAD and D3, 16 runs (153 atoms): 411 to 846 s each on 4 vCPUs (AMD EPYC).", "r²SCAN+rVV10 relaxation of the stack in our DFT code, 16 runs (153 atoms): 72 to 217 s each on 16 vCPUs (AMD EPYC, Intel Xeon)."]}